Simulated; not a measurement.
{"defect": "a dangling bond on N, backed by two Al and one Ga", "passivant": "OH", "place": "1.0 Å into the Al₀.₂₅Ga₀.₇₅N from interface 2, the N face, (000-1), of Al₀.₂₅Ga₀.₇₅N under Si₃N₄", "stack": "Si₃N₄ on the polar faces of Al₀.₂₅Ga₀.₇₅N", "series": ["one dangling bond's passivants (at H162, a dangling bond on N, backed by two Al and one Ga) in a stack of Si₃N₄ on the polar faces of Al₀.₂₅Ga₀.₇₅N, by the passivant", "OH on the dangling bonds in a stack of Si₃N₄ on the polar faces of Al₀.₂₅Ga₀.₇₅N"], "model": "The clean cell has 292 atoms and is 11.5 × 11.5 Å in the plane. It repeats 12 Å of Al₀.₂₅Ga₀.₇₅N and 11 Å of amorphous Si₃N₄, with no vacuum. In the plane the Al₀.₂₅Ga₀.₇₅N has r²SCAN's lattice constant of GaN (a = 3.184 Å). About a quarter of each plane's cations are Al, at random, but its band edges are an ordered alloy's. The film is one small network of about 3.0 g/cm³, which stands in for the glass. 10% of its atoms are H, which its band edges and permittivity leave out. Interface 1 has ten Ga–N and three Al–N bonds to the film. Interface 2 has seven N–Si bonds to the film, with three threefold N atoms left unbonded to it. Both faces' bonding was chosen by counting electrons, to fill every bond and to offset the crystal's polarisation. In r²SCAN the highest filled level, which lies mostly on N in the film, is 0.5 eV over the channel's valence edge. The cell has one twofold N atom, five fourfold N atoms and one fivefold Si atom. The cell has the bonds of a model of Si₃N₄ on the polar faces of GaN. That is one of 48 networks that were annealed by switching bonds under a model of springs, with 21 H atoms on chosen sorts of site. The learned potential PET-MAD relaxed the lowest, and r²SCAN chose among eight for a low energy, a clean gap, a small field in the channel and a usual density. The cell was aged until 47 anneals and pushes with PET-MAD proposed nothing that r²SCAN put 0.01 eV lower. r²SCAN then relaxed its atoms and its period. A real interface has many local structures, and this is only one.", "method": "Plane-wave PAW DFT in our DFT code, with waves that fade out about a cutoff of 510 eV and end at 561, the one k-point (¼, ¼, ¼) and 0.01 eV of Gaussian smearing. The meta-GGA r²SCAN and the screened hybrid HSE06 each relaxed all the atoms, at a fixed lattice. The learned potential PET-MAD, which knows no charge, relaxed 12 starts of the bare defect and 96 with the passivant, and proposed their forms. Rough neutral single points, and then the relaxed states' orbitals, suggested which charges could be stable with the Fermi level between about 0.0 and 4.9 eV on HSE06's scale below. No charge past ±4 was tried, nor past ±2 in a cell that differs from the clean one only by an O atom or an added H. r²SCAN relaxed the likeliest forms, and any that were built by rule, with the charge +1, 0 or −1 when bare and +2, +1 or 0 with the passivant. In each charge that the passivated one held, it also relaxed any new form among the lowest two that another learned potential found from those forms and 32 or more distortions. For the passivated defect that search had two rounds, whose starts and forms are counted together, repeats included. The second had more and other distortions, and handed up to twice as many forms to r²SCAN. HSE06 relaxed the lowest of them, and further starts. Each charge's lowest state was then solved again with a free spin and a search for lower electronic states. A charge counts only if it stays at the defect, and its periodic images are removed by this study's own solution of Komsa and Pasquarello's model for layered dielectrics. The single points are only of the charges that HSE06 holds. So small a cell can't show a shallow level. A layer's band edges are calculated apart, in the same functional on a k-mesh, and lined up by the potential at its inner atoms. They are the bulk material's, and lack a thin layer's confinement, though a monolayer's are those of the lone sheet. A crystal's have r²SCAN's shift from spin–orbit coupling, which nothing else has, and a glass's lie in the tails of its bands. No energy has vibrations or temperature.", "known_errors": "Against 10 measured activation energies of H₂'s reaction with dangling bonds and of the H's loss, with zero-point terms, HSE06 was 0.35 eV off on average (16% of their size). That missed our marks, but beat predicting no change between like cases. The others' mean misses were: HISS 0.36 eV (17%), r²SCAN 0.39 eV (18%). At the Si and Ge of a channel, its barriers counted from H₂ in the gas were on average 0.33 eV too low (21%), and its energies to free an H atom 0.48 eV too high (18%). Some of the measured barriers count from H₂ dissolved in the oxide, which could move that first error by 0.1 eV (6%) either way. Those are all in Si, SiGe, SiC or SiO₂, and no other material's, passivant's or step's energy was checked. r²SCAN's anharmonic X–H stretches were on average 2.6% from 12 measured ones, some of them on free surfaces. That failed our check, as it did no better between like cases than predicting no change. Against 10 measured levels of dangling bonds at Si and SiC under SiO₂, HSE06 was 0.58 eV off on average (28% of the gap). That failed our check, as it did no better between like cases than predicting no change. On Si its +1/0 levels were on average 0.31 eV too low (28%), and its 0/−1 levels 0.13 eV too high (12%). On SiC those of a C adatom over a second-layer C, which may not be the measured centre, were 2.01 eV too high (62%). On the hollow site, which was tried afterwards, its +1/0 level was 0.43 eV too low (13%), and its 0/−1 level 0.92 eV too high (28%). Against 46 measured levels of main-group defects in bulk crystals, placed in the middle of such stacks' channels, HSE06 gave a value for 43, and was 0.13 eV off on average (7% of the gap). That missed our marks, but beat predicting no change between like cases. Against 24 measured levels of transition metals placed likewise, HSE06 was 0.18 eV off on average (13% of the gap). That passed our check. Against 9 measured levels in insulators, which are less surely assigned, HSE06 gave a value for 7, and was 0.54 eV off on average (8% of the insulator's calculated gap), mostly too low. That missed our marks, but beat predicting no change between like cases. Against 36 measured valence offsets at insulators, HSE06 was 0.73 eV off on average (36% of their size), mostly too low. That missed our marks, but beat predicting no change between like cases. HSE06's isotropic hyperfine couplings were a median of 22% from 9 measured ones. That missed our marks, but beat predicting no change between like cases. This stack's HSE06 barrier for holes from Al₀.₂₅Ga₀.₇₅N into amorphous Si₃N₄, at its (0001) face, is 0.83 eV (19% of the latter layer's calculated gap) under one laboratory's measurement. This stack's HSE06 barrier for electrons from Al₀.₂₅Ga₀.₇₅N into amorphous Si₃N₄, at its (0001) face, is 0.70 eV (94%) over one laboratory's measurement. At the nitride's K centre (a dangling bond on Si with three N behind it), HSE06 had the neutral's spin on that Si, as measured, at 6 of 6 sites, and the measured negative U at 2 of 6 sites (with no value at 1). The mean of its two levels was 1.22 eV too low (27% of the gap). This is no independent check. A 4×4 k-mesh moved r²SCAN's formation energies of seven defects by up to 0.03 eV (about 1%) in a stack on Si that is 12 Å wide, and a Si vacancy's by 0.18 eV (about 5%) in one of 11 Å. The search for forms had one round unless the method says two, and it can miss a lower one, above all in a glass. After one round, a harder search put some charge over 0.1 eV lower in r²SCAN in 18 of 70 random defects, by 0.55 eV on average (19% of those formation energies) and up to 1.3. After two, a third round did so in 8 of 50 others, by 0.47 eV on average (23% of those formation energies) and up to 1.0. A state with fewer than two unpaired electrons had our DFT code's light search for lower electronic states, and its standard one lowered none of 180 such states. In 139 defects, VASP's r²SCAN levels on the same structures differed by 0.02 eV on average (0.8% of the first layer's HSE06 gap). In 73 cases drawn at random, a wider search from another seed found a passivated form over 0.1 eV lower in r²SCAN for 21, by up to 3.44 eV (74% of its binding energy). In 69 cases, VASP's r²SCAN binding energy on the same structures differed by 0.03 eV on average (0.5%).", "notes": ["The stack was built round an H atom at this site, so a larger passivant may have less room than one that was there as the insulator grew.", "In each charge the search preferred forms in which the passivant stays as a cap on that atom. One with other bonds can be lower.", "In HSE06 the valence band of amorphous Si₃N₄ reaches into the gap of Al₀.₂₅Ga₀.₇₅N, to 0.48 eV, so a level or a Fermi level under that lies in that band.", "With the passivant: Other charges were tried only in r²SCAN, which gave none that HSE06 took up. This cell can't show a shallow level.", "With the passivant: In charge 0 it lies 0.2 Å into the amorphous Si₃N₄ from interface 2, the N face, (000-1), of Al₀.₂₅Ga₀.₇₅N under Si₃N₄."], "conventions": "Edges, levels and orbitals count from each functional's own valence edge of Al₀.₂₅Ga₀.₇₅N, where that layer comes nearest to the bare defect. A built-in field makes that edge vary with depth, which moves any energy that changes the charge. A binding energy is what it takes to remove the passivant, and a reaction energy is negative where passivation gives energy off. An energy at an edge or at mid-gap has the Fermi level there in Al₀.₂₅Ga₀.₇₅N, and each defect in its lowest held charge. Atoms keep their numbers in the clean stack, added ones follow those, and z runs across the layers. Each near atom is at its periodic image nearest the defect, so a bond may cross the cell's edge. An IAO charge is an atom's charge in our DFT code's intrinsic atomic orbitals.", "band_edges_eV": {"HSE06": {"Al₀.₂₅Ga₀.₇₅N": {"valence": 0.0, "conduction": 3.72}, "amorphous Si₃N₄": {"valence": 0.48, "conduction": 4.92}}, "HISS": {"Al₀.₂₅Ga₀.₇₅N": {"valence": 0.0, "conduction": 4.6}, "amorphous Si₃N₄": {"valence": 0.43, "conduction": 5.71}}, "TASK": {"Al₀.₂₅Ga₀.₇₅N": {"valence": 0.0, "conduction": 3.68}, "amorphous Si₃N₄": {"valence": 0.56, "conduction": 5.07}}, "r²SCAN": {"Al₀.₂₅Ga₀.₇₅N": {"valence": 0.0, "conduction": 2.9}, "amorphous Si₃N₄": {"valence": 0.56, "conduction": 4.12}}, "G₀W₀ from HSE06, in the bulk crystal, on HSE06's scale, with no like correction to the defect's levels": {"known_error": "G₀W₀'s edges aren't shown to be better than the hybrids'. It has no vertex terms or vibrations, its gap of Si is 1.41 eV, or 26% over the 1.12 measured at room temperature, and a start from r²SCAN made seven crystals' gaps 6 to 15% narrower.", "Al₀.₂₅Ga₀.₇₅N": {"valence": -0.83, "conduction": 3.66}}}, "binding_energy_eV": {"against a free OH radical": {"with both in charge 0": {"HSE06": 2.95, "HISS": 2.89, "r²SCAN": 2.94}, "at the valence edge": {"HSE06": 2.95, "HISS": 2.89, "r²SCAN": 2.94}, "at mid-gap": {"HSE06": 2.53, "HISS": 2.49, "r²SCAN": 2.46}, "at the conduction edge": {"HSE06": 0.67, "HISS": 0.19, "r²SCAN": 1.01}}}, "reaction_energy_at_mid-gap_eV": {"exchanging atoms with O₂ molecules and H₂ molecules": {"HSE06": -2.14, "HISS": -2.26, "r²SCAN": -2.01}, "from H₂O, giving off 1/2 H₂": {"HSE06": 0.47, "HISS": 0.5, "r²SCAN": 0.48}}, "effect on the gap of Al₀.₂₅Ga₀.₇₅N": {"bare, it has a deep level in the gap; with the passivant, it is neutral across the gap": ["HSE06", "HISS", "r²SCAN"]}, "lowest_held_charges_as_the_Fermi_level_rises_through_that_gap": {"bare": {"HSE06": ["0", "−1"], "HISS": ["0", "−1"], "TASK": ["0", "−1"], "r²SCAN": ["0", "−1"]}, "passivated": {"HSE06": ["0"], "HISS": ["0"], "r²SCAN": ["0"]}}, "charge_transition_levels_eV": {"bare": {"0/−1": {"HSE06": 1.44, "HISS": 1.9, "TASK": 0.9, "r²SCAN": 0.96}}, "passivated": "No deep level was found."}, "agreement_of_the_functionals": {"spread_of_the_binding_energy_at_mid-gap": "0.07 eV, or 3% of HSE06's binding energy", "all_give_the_reaction_with_the_elements_one_sign": true, "all_give_one_effect_on_the_gap": true}, "bare_at_mid-gap_in_HSE06": [{"charge": "−1", "net_spin_moment_mu_B": 0, "atoms": [{"atom": "N15", "bonds_angstrom": {"Al30": 1.801, "Al22": 1.813, "Ga29": 1.84}, "bond_angles_degrees": [114.8, 114.8, 115.8], "iao_charge": -1.07, "iao_charge_in_the_clean_stack": -0.94}], "largest_move_of_a_host_atom_angstrom": {"within 5 Å": 0.11, "beyond": 0.03}, "localised_orbitals": [{"eV": 1.1, "spin": "both", "filling": 1.0, "share_on_the_near_atoms": 0.77, "largest_shares": {"N15": 0.34, "N1": 0.29, "N173": 0.06}}], "included_correction_for_periodic_images_eV": 0.12}], "passivated_in_HSE06": [{"charge": "0", "net_spin_moment_mu_B": 0, "atoms": [{"atom": "O293", "bonds_angstrom": {"H294": 1.026, "N15": 1.457}, "bond_angles_degrees": [105.1], "iao_charge": -0.52}, {"atom": "H294", "bonds_angstrom": {"O293": 1.026}, "iao_charge": 0.34}, {"atom": "N15", "bonds_angstrom": {"O293": 1.457, "Al30": 1.907, "Al22": 1.927, "Ga29": 1.944}, "bond_angles_degrees": [99.0, 108.1, 108.4, 111.6, 112.0, 116.1], "iao_charge": -0.59, "iao_charge_in_the_clean_stack": -0.94}], "new_bonds_angstrom": {"N15–O293": 1.46, "O293–H294": 1.03}, "largest_move_of_a_host_atom_angstrom": {"within 5 Å": 0.06, "beyond": 0.03}, "included_correction_for_periodic_images_eV": 0.0, "near_atoms_angstrom": {"O293": [0.37, 0.11, -0.34], "H294": [-0.53, -0.17, -0.75], "N15": [0.16, 0.06, 1.1], "Al30": [-1.15, 1.37, 1.56], "Ga29": [-0.25, -1.77, 1.59], "N173": [-1.91, -0.66, -1.39], "Al22": [1.92, 0.58, 1.68], "H176": [1.54, -1.17, -2.17], "H174": [-2.14, -2.12, 0.15], "H172": [0.98, 1.24, -2.58], "H161": [-3.12, 0.71, 0.25], "H164": [3.24, -0.71, 0.07], "Si230": [-1.42, -2.05, -2.25], "N1": [2.28, 2.27, 1.22], "Si204": [-2.87, 0.7, -1.79], "N171": [1.35, 0.49, -3.17], "N183": [-2.17, 2.33, -1.52], "N260": [-0.22, -1.63, -3.38], "N45": [-1.18, 1.32, 3.48], "N37": [1.94, 0.46, 3.58], "Ga60": [0.15, 0.03, 4.18]}}], "hydrogen's_vibrations_in_r²SCAN": {"charge": "0", "stretches_with_only_that_bond's_atoms_moving_per_cm": [{"bond": "O293–H294", "length_angstrom": 1.04, "with_H": {"harmonic": 2298}, "with_D": {"harmonic": 1673}}]}, "higher_forms_with_the_passivant": {"charge 0": {"r²SCAN": [{"eV_higher": 0.57, "net_spin_moment_mu_B": 0, "new_bonds_angstrom": {"N15–O293": 1.5, "O293–H294": 0.98}}]}}, "charges_tried_and_not_held_with_the_passivant": {"r²SCAN": {"+2": "a hole lay in the stack's own filled states, wholly or in part", "+1": "a hole lay in the stack's own filled states, wholly or in part"}}, "run_times": ["r²SCAN relaxation in our DFT code, 6 runs (291 to 292 atoms): 58 to 678 s each on 16 vCPUs (AMD EPYC).", "search of the defect's forms with the learned potential PET-MAD, 3 runs (291 to 293 atoms): 467 to 865 s each on 16 vCPUs (AMD EPYC, Intel Xeon).", "r²SCAN single point with a search for lower states in our DFT code, 3 runs (291 to 292 atoms): 137 to 229 s each on 16 vCPUs (AMD EPYC).", "r²SCAN rough single points on the proposed forms in our DFT code, 5 runs (291 to 293 atoms): 70 to 148 s each on 16 vCPUs (AMD EPYC, AMD EPYC 9755, Intel Xeon 6975P-C).", "HSE06 relaxation in our DFT code (292 atoms): 342 s on 16 vCPUs (AMD EPYC).", "HSE06 single point with a search for lower states in our DFT code, 4 runs (291 to 292 atoms): 37 to 307 s each on one H200.", "HSE06 relaxation in our DFT code, 3 runs (291 atoms): 23 to 34 s each on one H200.", "HISS single point with a search for lower states in our DFT code, 3 runs (291 to 292 atoms): 59 to 66 s each on one H200.", "TASK single point with a search for lower states in our DFT code, 3 runs (291 to 292 atoms): 134 to 638 s each on 16 vCPUs (AMD EPYC, Intel Xeon).", "r²SCAN relaxation in our DFT code, 8 runs (293 atoms): 12 to 32 s each on one H100.", "relaxations with a learned potential, and not DFT, 2 runs (293 atoms): 8 to 17 s each on one shared H100.", "r²SCAN single point with a search for lower states in our DFT code (293 atoms): 13 s on one H100.", "HSE06 relaxation in our DFT code (293 atoms): 18 s on one H100.", "HSE06 single point with a search for lower states in our DFT code (293 atoms): 36 s on one H100.", "HISS single point with a search for lower states in our DFT code (293 atoms): 54 s on one H100.", "r²SCAN displacements of hydrogen in our DFT code (293 atoms): 941 s on 16 vCPUs (Intel Xeon Platinum 8259CL)."]}